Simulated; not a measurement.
{"formula": "Ba3Zr2S7", "space_group": "P4_2/mnm", "property": "each d shell's own U and V, and the gap and moments with them", "method": {"name": "linear response for U and V, starting from the crystal as relaxed in r²SCAN+rVV10", "program": "dft", "settings": {"element": "Zr"}, "run_in": "PBEsol+U+V", "as_run": ["The DFT code calculated U and V by linear response in PBEsol, without spin and with no atom moved, and repeated that until they were self-consistent."], "by_quantity": ["band gap: PBEsol with its own U and V"], "in_general": "U, the repulsion within a d shell, and V, that with the ligands' p shells, come from their occupations' response to shifted levels, self-consistently in PBEsol, on the ground state's structure and magnetic order. A U belongs to its functional and orbitals, here the 2+ ions'. Gaps missed measured ones by 0.7 eV on average. A 3d oxide's valence top can be falsely O p, as in LiCoO₂. The DFT code calculates the states, their responses and each U and V. Our own scripts take means, gaps and orbitals' shares from its outputs, and the middle of any V that it gives only as a range.", "caveats": ["U and V are calculated, but the orbitals on which they act were chosen here partly for giving gaps nearer to some measured ones, perhaps including this crystal's."]}, "notes": ["The DFT code calculated U and V by linear response in PBEsol, without spin and with no atom moved, and repeated that until they were self-consistent."], "values": {"mean_U_by_linear_response_in_eV": 3.5, "mean_V_to_the_ligands_by_linear_response_in_eV": 0.82, "band_gap_by_PBEsol+U+V_in_eV": 1.45, "largest_moment_of_an_atom_by_PBEsol+U+V_in_μB": 0, "d_share_of_the_valence-band_top_by_PBEsol+U+V_in_%": 1}, "structure": {"cell": {"a": 7.094, "c": 25.373}, "sites": [["Ba", "4f", 0.2455, 0.2455, 0], ["Ba", "8j", 0.2624, 0.2624, 0.1813], ["Zr", "8j", 0.2506, 0.2506, 0.4002], ["S", "4e", 0, 0, 0.1111], ["S", "4e", 0, 0, 0.4176], ["S", "4g", 0.2087, 0.7913, 0], ["S", "8h", 0, 0.5, 0.0956], ["S", "8j", 0.2174, 0.2174, 0.3019]], "relaxed_in": "r²SCAN+rVV10", "starting_structure": "a measured one from the Crystallography Open Database"}, "notes_on_the_results": {"notes": ["U: Zr 3.50 eV. V: Zr–S 0.82 eV at 2.51 Å and 0.83 eV at 2.56 Å, with 0.77 to 0.82 eV at lengths between.", "Raising the d levels of one Zr atom drives electrons out of its shell at 0.461 per eV with the potential held, and at 0.199 once the other electrons have responded. U is roughly the difference of those two rates' reciprocals.", "Occupations of the natural d orbitals, out of 1: Zr, 2.27 electrons, 0.33, 0.31, 0.17 × 2, 0.15 of each spin.", "Band gap: U and V give 1.45 eV, the same U alone gives 1.30 eV, and plain PBEsol gives 0.72 eV.", "Within 0.3 eV of the k-mesh's band edges, the valence band is 95% S p, and the conduction band 82% Zr d and 3% S p. Here d is counted on the 2+ ions' orbitals."]}, "run_times": {"this_calculation": ["PBEsol+U+V self-consistent Hubbard parameters by DFPT with ground states and bands (48 atoms, 4 k-points, 4-point q-mesh): 22 min on 32 vCPUs (AMD EPYC)."]}}